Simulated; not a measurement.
{"formula": "InGa3N4", "space_group": "Cm", "property": "point defect", "of": {"defect": "Mg on In's site"}, "method": {"name": "r²SCAN supercell at one k-point, searched from several starting structures in PBEsol, relaxed in VASP, given its energies by single points in our DFT code, corrected for its size, and set against HSE06's band edges", "program": "VASP 6.6.1 for the supercells' structures, with our DFT code for their energies, our DFT code for the band edges and the permittivity, and pydefect 0.10.1 for the correction", "known_error": "Twenty-four acceptors' levels were 0.26 eV from measured ones on average, and mostly too deep, and localised holes were up to 0.8 eV too deep; formation energies were 0.5 eV off for Schottky and Frenkel pairs, nearly all in halides, and a like calculation of neutral oxygen vacancies was 0.8 eV off. All those tests but the oxygen vacancies' had VASP's energies for the supercells, and not our DFT code's. The cells weren't relaxed again in our DFT code, which would usually change the energies only slightly."}, "notes": ["Charges from +1 to −1 were calculated, in a supercell of 72 atoms whose images lie 9.8 Å apart. There, at one mean-value k-point, away from Γ, VASP relaxed seven defect structures with PBEsol, and then, with r²SCAN, the best at each charge that the defect held. A relaxation stops, often at its first step in the second functional, once it is predicted to gain under 4 meV more in the first or 8 meV in the second, and that gain is counted. One that runs out of steps may have up to 50 meV left. The size correction (after Kumagai and Oba) uses a static permittivity of 10.6 to 11.5 by axis.", "Only the nearest neighbours are listed, so longer bonds may be left out.", "The remaining notes are on the crystal's structure and ground state.", "The gap in r²SCAN is typically 20 to 30% too narrow, by our tests."], "caution": "Some of these results are doubtful; see the notes after them.", "structure": {"cell": {"a": 12.063, "b": 3.266, "c": 5.681, "beta": 117.8}, "sites": [["In", "2a", 0, 0, 0], ["Ga", "2a", 0.2459, 0, 0.5812], ["Ga", "2a", 0.4981, 0, 0.5038], ["Ga", "2a", 0.7542, 0, 0.0913], ["N", "2a", 0.1994, 0, 0.1997], ["N", "2a", 0.4265, 0, 0.7427], ["N", "2a", 0.6864, 0, 0.6925], ["N", "2a", 0.9374, 0, 0.2919]], "relaxed_in": "r²SCAN", "starting_structure": "an ordered model of a disordered alloy, made by putting other elements into a structure from the Materials Project or the Crystallography Open Database and relaxing it with the learned potential PET-OMat"}, "values": {"host_band_gap_eV": 2.18, "stable_charges": null, "transition_levels": [{"charges": "0/-1", "above_valence_band_eV": null, "below_conduction_band_eV": null}], "formation_energy_with_fermi_level_at_valence_band_top_eV": {"0": 1.27, "-1": 1.7}, "formation_energy_with_fermi_level_in_mid_gap_eV": 0.6, "growth_for_these_energies": {"chemical_potentials_from_elements_at_0_K_eV": {"Mg": -1.4, "In": 0.0}, "in_equilibrium_with": ["the phases into which the crystal would decompose, in its place", "elemental In", "solid GaN from the Materials Project", "solid Mg₃N₂ from the Materials Project"]}, "unpaired_electrons": {"0": 1, "-1": 0}}, "ground_state": {"method": "r²SCAN", "program": "our DFT code", "energy_above_hull_meV_per_atom": 55, "magnetic_order": "none"}, "notes_on_the_results": {"notes": ["Aligned by the mean electrostatic potential, HSE06's valence-band top lies 0.54 eV below r²SCAN's, and its conduction-band bottom 0.25 eV above r²SCAN's, whose gap is 1.39 eV with the supercell's settings. Unless it is said below, a deep level stays put while those edges move, so its depth changes by that edge's shift.", "The formation energies and levels are from single points in our DFT code with r²SCAN, at the same k-point, on the structures that VASP relaxed: the perfect cell's and the defect's at charges of +1 and −1, and also as the trapped hole distorts it. The elements' energies are our DFT code's too, as the chemical potentials are. The structures, the spins, the orbitals that decide which states count and the relaxation that follows a capture are VASP's. So are r²SCAN's own gap and band edges above.", "At the level (0/−1) the hole is localised on and around one N (one with 2 Ga, 1 In and 1 Mg neighbours), though it is at the point of spreading. Its energy is taken from the orbital that it empties, in the distorted cell with that orbital filled, since r²SCAN would spread it out, and moves with the valence-band top from r²SCAN to HSE06. In our tests holes that spread this far over their neighbours came out 0.2 to 0.3 eV too deep in a cell of the usual size. It isn't known whether the defect can turn positive, since no starting structure put a second hole into the first one's distortion.", "At a charge of −1, it has 4 N at 2.01 to 2.06 Å, where In had 4 N at 2.09 to 2.13 Å. At a charge of 0 the defect has the localised hole. 34% of its orbital is on one N, with 25% in all on two more N nearby. The first N's 2 bonds to Ga, of 1.91 Å, lengthen by 0.04 Å, its bond to Mg, of 2.01 Å, lengthens by 0.12 Å, and its bond to In, of 2.08 Å, lengthens by 0.06 Å.", "By these energies the crystal can't form from N₂ at 1000 K and 1 bar (−1.03 eV for N), so, of the growths that its competing phases allow, the one that needs the least of that gas is taken, whether or not it is the best. These energies put the crystal 55 meV per atom above its competing phases of other formulas, so it is taken as level with them, which narrows the chemical potentials' range or fixes them.", "With the Fermi level less than 0.49 eV below the conduction-band bottom its energy is below zero, so it would form until it had pushed the Fermi level back. No growth is in equilibrium with so unstable a crystal. Its own atoms' chemical potentials are on average 0.06 eV higher than those that are used, and one element's may be several times that, which would shift the formation energies, but not the levels.", "With two or more holes, this defect may have a lower structure than the search found, since the atoms around it can then bond or move in more ways than were tried. So the values that this is likeliest to change aren't given, and the others are for the structures that were found."]}, "run_times": {"this_property": ["Our DFT code, r²SCAN single point, 5 runs: from 4 s (8 atoms, 96 k-points) to 46 s (72 atoms, 1 k-point) on 4 vCPUs, summing to 2.2 min.", "Our DFT code, HSE06 single point with band energies (8 atoms, 225 k-points, bands at 1 k-point): 77 s on 16 vCPUs (AMD EPYC).", "Our DFT code, r²SCAN single point with band energies, 2 runs (8 atoms, 225 k-points): 9 s (bands at 4 k-points) and 12 s (bands at 19 k-points) on 4 vCPUs.", "Our DFT code, r²SCAN DFPT Γ-point phonons, permittivity and Born charges with their ground state (8 atoms, 240 k-points, 1,080-point k-mesh for the density and further k-points of its own for the field's response): 61 s on 16 vCPUs (AMD EPYC).", "pydefect, finite-size charge corrections, 11 runs: 2 to 3 s each on 4 vCPUs, summing to 25 s.", "Its runs, timed or not, include those on the perfect crystal, and any on an element, but not those behind its hull of competing phases."]}}